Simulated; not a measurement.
{"material": "CuAu(101) on NiSi(210) (MnP structure)", "family": "metal films on silicides and a germanide", "design": {"metal": "CuAu(101)", "substrate": "NiSi(210)"}, "interface": "CuAu(101) on NiSi(210) (MnP structure)", "metal_structure": "L1₀", "model": "A clean film on a clean face, at 0 K. It is strained to a common cell with at least six of its atoms to a layer, and never to a smaller one or a multiple of that, even where the two lattices match, so it usually meets the face at many different sites. The work of adhesion is the work to part them, or twice the metal's surface energy if that is less. The contact angle follows from it by the Young–Dupré equation.", "method": "r²SCAN+rVV10 with PAW at 450 eV, in the DFT code. The learned potential PET-MAD searched for the face's reconstruction and the film's placing, and DFT relaxed the lowest that it found, with the ceramic's lower half held and the film's outer layers rigid. There is no dipole correction. Each material's crystal and surface energy, and an insulator's band edges, were calculated once beforehand, and aren't among this design's timed runs.", "check_against_measurements": {"summary": "No measurement of wetting was found for these crystals, so the values are unchecked. On insulating oxides and halides, the same method's changes were 0.73 J/m² off, against 0.84 for predicting none.", "properties": {}}, "warnings": ["The film is perfectly ordered, and none of its elements is let gather at a face. Its contact angle is only formal."], "work_of_adhesion_J_per_m2": 2.65, "work_to_part_J_per_m2": 2.65, "work_to_part_before_sides_relax_J_per_m2": 3.16, "work_to_part_by_PET_MAD_J_per_m2": 2.1, "given_back_as_sides_relax_J_per_m2": {"film": 0.4, "ceramic": 0.1}, "contact_angle_degrees": 28, "metal_surface_energy_J_per_m2": 1.41, "ceramic_surface_energy_mean_of_both_faces_J_per_m2": 2.23, "first_layer_above_highest_ceramic_atom_angstrom": 1.59, "first_layer_to_nearest_ceramic_atom": {"Au–Si": {"least_angstrom": 2.41, "mean_angstrom": 2.59, "film_atoms": 7, "film_atoms_near_the_least": 5, "near_means_within_angstrom": 0.35}, "Au–Ni": {"least_angstrom": 2.56, "mean_angstrom": 2.73, "film_atoms": 7, "film_atoms_near_the_least": 6, "near_means_within_angstrom": 0.35}, "Cu–Si": {"least_angstrom": 2.22, "mean_angstrom": 2.44, "film_atoms": 7, "film_atoms_near_the_least": 6, "near_means_within_angstrom": 0.35}, "Cu–Ni": {"least_angstrom": 2.4, "mean_angstrom": 2.63, "film_atoms": 7, "film_atoms_near_the_least": 5, "near_means_within_angstrom": 0.35}}, "in_the_top_angstrom_of_a_cell_of_the_bare_face": "2 Si and 2 Ni", "area_angstrom2": 93.3, "film_principal_strains": [0.0366, -0.0043], "angle_as_laid_between_film_shortest_in_plane_bond_and_face_shortest_repeat_degrees": 0.0, "k_mesh": [5, 2, 1], "crystals": ["NiSi is indexed in Pnma, with a = 5.106 Å, b = 3.337 Å, c = 5.549 Å, as DFT relaxed it. It started from the Crystallography Open Database's entry 2300558, which PET-MAD relaxed first.", "CuAu is indexed in P4/mmm, with a = 2.845 Å, c = 3.533 Å, as DFT relaxed it. It started from the Crystallography Open Database's entry 9004223, which PET-MAD relaxed first."], "structure_relaxed_by_PET_MAD": {"cell_angstrom": [[0.0, 5.549, 0.0], [-16.806, 0.0, 0.0], [0.0, 0.0, 28.92]], "elements": ["Si", "Si", "Si", "Si", "Ni", "Ni", "Ni", "Ni", "Ni", "Ni", "Ni", "Ni", "Si", "Si", "Si", "Si", "Si", "Si", "Si", "Si", "Ni", "Ni", "Ni", "Ni", "Ni", "Ni", "Ni", "Ni", "Si", "Si", "Si", "Si", "Si", "Si", "Si", "Si", "Ni", "Ni", "Ni", "Ni", "Ni", "Ni", "Ni", "Ni", "Si", "Si", "Si", "Si", "Si", "Si", "Si", "Si", "Ni", "Ni", "Ni", "Ni", "Ni", "Ni", "Ni", "Ni", "Si", "Si", "Si", "Si", "Si", "Si", "Si", "Si", "Ni", "Ni", "Ni", "Ni", "Ni", "Ni", "Ni", "Ni", "Si", "Si", "Si", "Si", "Cu", "Cu", "Cu", "Cu", "Cu", "Cu", "Cu", "Au", "Au", "Au", "Au", "Au", "Au", "Au", "Cu", "Cu", "Cu", "Cu", "Cu", "Cu", "Cu", "Au", "Au", "Au", "Au", "Au", "Au", "Au", "Cu", "Cu", "Cu", "Cu", "Cu", "Cu", "Cu", "Au", "Au", "Au", "Au", "Au", "Au", "Au", "Cu", "Cu", "Cu", "Cu", "Cu", "Cu", "Cu", "Au", "Au", "Au", "Au", "Au", "Au", "Au"], "positions_angstrom": [[-2.655, 2.029, 5.5], [-11.058, 2.029, 5.5], [-6.857, 0.744, 5.5], [-15.26, 0.744, 5.5], [-4.656, 1.026, 5.808], [-13.059, 1.026, 5.808], [-0.455, 1.747, 5.809], [-8.858, 1.747, 5.809], [-5.926, 4.63, 6.818], [-14.329, 4.63, 6.818], [-1.725, 3.692, 6.818], [-10.128, 3.692, 6.818], [-7.805, 3.372, 6.86], [-16.208, 3.372, 6.86], [-3.604, 4.95, 6.86], [-12.006, 4.95, 6.86], [-5.48, 2.402, 7.312], [-13.883, 2.402, 7.312], [-1.278, 0.37, 7.312], [-9.682, 0.37, 7.312], [-7.364, 1.062, 7.772], [-15.767, 1.062, 7.772], [-3.162, 1.711, 7.771], [-11.566, 1.711, 7.771], [-0.192, 4.503, 8.78], [-8.595, 4.503, 8.78], [-4.393, 3.82, 8.78], [-12.796, 3.82, 8.78], [-2.095, 3.237, 9.03], [-10.498, 3.237, 9.03], [-6.296, 5.085, 9.03], [-14.699, 5.085, 9.03], [-8.058, 2.309, 9.457], [-16.462, 2.309, 9.457], [-3.857, 0.465, 9.457], [-12.26, 0.465, 9.457], [-1.559, 1.045, 9.715], [-9.962, 1.045, 9.715], [-5.76, 1.729, 9.715], [-14.164, 1.729, 9.715], [-2.823, 4.498, 10.802], [-11.231, 4.502, 10.835], [-7.033, 3.827, 10.816], [-15.431, 3.822, 10.834], [-4.718, 3.216, 11.045], [-13.111, 3.202, 11.053], [-0.509, 5.109, 11.054], [-8.915, 5.12, 11.047], [-2.271, 2.309, 11.472], [-10.669, 2.306, 11.537], [-6.479, 0.48, 11.5], [-14.868, 0.472, 11.532], [-4.177, 1.031, 11.708], [-12.565, 1.033, 11.761], [0.032, 1.736, 11.77], [-8.376, 1.744, 11.745], [-5.43, 4.492, 12.775], [-13.804, 4.479, 12.804], [-1.233, 3.824, 12.793], [-9.583, 3.845, 12.8], [-7.306, 3.193, 13.134], [-15.738, 3.216, 13.182], [-3.137, 5.104, 13.092], [-11.501, 5.146, 13.177], [-4.953, 2.219, 13.53], [-13.34, 2.236, 13.57], [-0.765, 0.514, 13.568], [-9.127, 0.544, 13.576], [-6.824, 1.027, 13.766], [-15.26, 1.023, 13.81], [-2.67, 1.722, 13.674], [-11.007, 1.785, 13.837], [-7.971, 4.594, 14.759], [-16.614, 4.514, 14.811], [-3.864, 3.721, 14.701], [-12.297, 3.789, 14.772], [-1.65, 3.186, 14.991], [-10.003, 3.538, 15.036], [-5.7, 5.013, 15.007], [-14.326, 4.922, 15.025], [-15.848, 5.557, 16.85], [-30.39, 7.055, 15.871], [-18.391, 9.644, 17.029], [-23.409, 6.094, 16.848], [-20.628, 7.894, 16.73], [-25.68, 4.303, 16.968], [-28.009, 8.234, 16.816], [-18.285, 6.551, 16.196], [-16.031, 8.197, 16.639], [-20.782, 5.2, 16.801], [-25.702, 6.962, 16.078], [-23.212, 8.716, 16.623], [-28.146, 5.577, 16.567], [-30.36, 3.87, 17.072], [-16.938, 6.864, 18.844], [-31.437, 8.336, 19.059], [-19.323, 5.385, 19.003], [-24.191, 7.614, 18.861], [-21.731, 9.287, 18.913], [-26.545, 6.042, 18.793], [-28.838, 4.512, 19.029], [-16.886, 4.112, 19.056], [-31.301, 5.653, 19.039], [-19.289, 8.07, 18.985], [-24.147, 4.836, 19.033], [-21.758, 6.57, 18.977], [-26.548, 8.716, 19.051], [-28.974, 7.205, 18.959], [-15.497, 4.514, 21.203], [-29.902, 6.1, 21.203], [-17.898, 8.478, 21.203], [-22.7, 5.307, 21.203], [-20.299, 6.892, 21.203], [-25.101, 9.27, 21.203], [-27.502, 7.685, 21.203], [-17.898, 5.703, 21.204], [-15.497, 7.289, 21.204], [-20.299, 4.118, 21.204], [-25.101, 6.496, 21.204], [-22.7, 8.081, 21.204], [-27.502, 4.911, 21.204], [-29.902, 8.874, 21.204], [-16.442, 6.074, 23.419], [-30.847, 7.659, 23.419], [-18.843, 4.488, 23.419], [-23.644, 6.866, 23.419], [-21.244, 8.452, 23.419], [-26.045, 5.281, 23.419], [-28.446, 9.244, 23.419], [-16.442, 8.848, 23.42], [-30.847, 4.885, 23.42], [-18.843, 7.263, 23.42], [-23.644, 4.092, 23.42], [-21.244, 5.677, 23.42], [-26.045, 8.055, 23.42], [-28.446, 6.47, 23.42]]}, "structure_relaxed_by_DFT": {"cell_angstrom": [[0.0, 5.549, 0.0], [-16.806, 0.0, 0.0], [0.0, 0.0, 28.92]], "elements": ["Si", "Si", "Si", "Si", "Ni", "Ni", "Ni", "Ni", "Ni", "Ni", "Ni", "Ni", "Si", "Si", "Si", "Si", "Si", "Si", "Si", "Si", "Ni", "Ni", "Ni", "Ni", "Ni", "Ni", "Ni", "Ni", "Si", "Si", "Si", "Si", "Si", "Si", "Si", "Si", "Ni", "Ni", "Ni", "Ni", "Ni", "Ni", "Ni", "Ni", "Si", "Si", "Si", "Si", "Si", "Si", "Si", "Si", "Ni", "Ni", "Ni", "Ni", "Ni", "Ni", "Ni", "Ni", "Si", "Si", "Si", "Si", "Si", "Si", "Si", "Si", "Ni", "Ni", "Ni", "Ni", "Ni", "Ni", "Ni", "Ni", "Si", "Si", "Si", "Si", "Cu", "Cu", "Cu", "Cu", "Cu", "Cu", "Cu", "Au", "Au", "Au", "Au", "Au", "Au", "Au", "Cu", "Cu", "Cu", "Cu", "Cu", "Cu", "Cu", "Au", "Au", "Au", "Au", "Au", "Au", "Au", "Cu", "Cu", "Cu", "Cu", "Cu", "Cu", "Cu", "Au", "Au", "Au", "Au", "Au", "Au", "Au", "Cu", "Cu", "Cu", "Cu", "Cu", "Cu", "Cu", "Au", "Au", "Au", "Au", "Au", "Au", "Au"], "positions_angstrom": [[-2.655, 2.029, 5.5], [-11.058, 2.029, 5.5], [-6.857, 0.744, 5.5], [-15.26, 0.744, 5.5], [-4.656, 1.026, 5.808], [-13.059, 1.026, 5.808], [-0.455, 1.747, 5.809], [-8.858, 1.747, 5.809], [-5.926, 4.63, 6.818], [-14.329, 4.63, 6.818], [-1.725, 3.692, 6.818], [-10.128, 3.692, 6.818], [-7.805, 3.372, 6.86], [-16.208, 3.372, 6.86], [-3.604, 4.95, 6.86], [-12.006, 4.95, 6.86], [-5.48, 2.402, 7.312], [-13.883, 2.402, 7.312], [-1.278, 0.37, 7.312], [-9.682, 0.37, 7.312], [-7.364, 1.062, 7.772], [-15.767, 1.062, 7.772], [-3.162, 1.711, 7.771], [-11.566, 1.711, 7.771], [-0.192, 4.503, 8.78], [-8.595, 4.503, 8.78], [-4.393, 3.82, 8.78], [-12.796, 3.82, 8.78], [-2.095, 3.237, 9.03], [-10.498, 3.237, 9.03], [-6.296, 5.085, 9.03], [-14.699, 5.085, 9.03], [-8.058, 2.309, 9.457], [-16.462, 2.309, 9.457], [-3.857, 0.465, 9.457], [-12.26, 0.465, 9.457], [-1.559, 1.045, 9.715], [-9.962, 1.045, 9.715], [-5.76, 1.729, 9.715], [-14.164, 1.729, 9.715], [-2.82, 4.507, 10.79], [-11.218, 4.512, 10.83], [-7.027, 3.82, 10.812], [-15.42, 3.816, 10.826], [-4.716, 3.215, 11.037], [-13.102, 3.204, 11.045], [-0.507, 5.108, 11.048], [-8.906, 5.125, 11.034], [-2.282, 2.306, 11.466], [-10.674, 2.312, 11.534], [-6.487, 0.477, 11.496], [-14.877, 0.474, 11.526], [-4.195, 1.049, 11.701], [-12.574, 1.032, 11.746], [0.025, 1.74, 11.753], [-8.377, 1.75, 11.737], [-5.419, 4.495, 12.756], [-13.816, 4.478, 12.785], [-1.26, 3.829, 12.779], [-9.58, 3.857, 12.787], [-7.277, 3.177, 13.121], [-15.735, 3.21, 13.145], [-3.125, 5.138, 13.041], [-11.496, 5.165, 13.154], [-4.94, 2.251, 13.584], [-13.343, 2.254, 13.555], [-0.768, 0.494, 13.551], [-9.118, 0.541, 13.56], [-6.801, 1.015, 13.755], [-15.269, 1.035, 13.794], [-2.663, 1.72, 13.662], [-11.003, 1.796, 13.823], [-7.94, 4.578, 14.722], [-16.579, 4.498, 14.762], [-3.743, 3.765, 14.649], [-12.289, 3.817, 14.732], [-1.532, 3.103, 14.97], [-10.0, 3.581, 15.01], [-5.665, 4.967, 14.975], [-14.309, 4.948, 15.008], [-15.862, 5.55, 16.8], [-30.343, 7.052, 15.857], [-18.455, 9.616, 16.972], [-23.415, 6.113, 16.759], [-20.739, 7.872, 16.663], [-25.712, 4.411, 16.922], [-28.016, 8.224, 16.734], [-18.319, 6.528, 16.225], [-16.032, 8.194, 16.548], [-20.805, 5.174, 16.767], [-25.701, 7.018, 15.988], [-23.294, 8.757, 16.657], [-28.125, 5.571, 16.518], [-30.358, 3.863, 17.027], [-16.957, 6.862, 18.752], [-31.472, 8.337, 18.97], [-19.337, 5.401, 18.926], [-24.234, 7.584, 18.81], [-21.732, 9.312, 18.861], [-26.56, 6.057, 18.73], [-28.831, 4.558, 18.943], [-16.903, 4.109, 18.953], [-31.311, 5.662, 18.955], [-19.308, 8.061, 18.889], [-24.151, 4.837, 18.95], [-21.786, 6.598, 18.88], [-26.558, 8.716, 18.956], [-29.01, 7.24, 18.851], [-15.492, 4.5, 21.083], [-29.897, 6.086, 21.083], [-17.893, 8.464, 21.083], [-22.695, 5.293, 21.083], [-20.294, 6.878, 21.083], [-25.096, 9.256, 21.083], [-27.496, 7.671, 21.083], [-17.893, 5.689, 21.083], [-15.492, 7.275, 21.083], [-20.294, 4.104, 21.083], [-25.096, 6.482, 21.083], [-22.695, 8.067, 21.083], [-27.496, 4.896, 21.083], [-29.897, 8.86, 21.083], [-16.437, 6.06, 23.299], [-30.842, 7.645, 23.299], [-18.838, 4.474, 23.299], [-23.639, 6.852, 23.299], [-21.238, 8.438, 23.299], [-26.04, 5.267, 23.299], [-28.441, 9.23, 23.299], [-16.437, 8.834, 23.299], [-30.842, 4.87, 23.299], [-18.838, 7.249, 23.299], [-23.639, 4.078, 23.299], [-21.238, 5.663, 23.299], [-26.04, 8.041, 23.299], [-28.441, 6.456, 23.299]]}, "run_times": ["search of a film's placings with PET-MAD (136 atoms): 182 s on 16 vCPUs (AMD EPYC).", "r²SCAN+rVV10 relaxation of a slab, 5 runs (56 to 136 atoms): 97 to 1,385 s each on 16 vCPUs (AMD EPYC, Intel Xeon)."]}